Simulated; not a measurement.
{"formula": "U2Os3Si5", "space_group": "C2/c", "property": "Mössbauer parameters", "of": {"nucleus": "189Os"}, "method": {"name": "r²SCAN", "program": "dft", "known_error": "These runs use the DFT code's usual PAW data, as the ground state did."}, "notes": ["The parameters are for atoms at rest. Velocities are for the γ ray of 36.2 keV. The coupling is eQVzz, for the ground level's tabulated quadrupole moment Q of +860 mb (Stone, IAEA, INDC(NDS)-0833, 2021). A site's number counts its element's sites in the structure's order.", "The hyperfine field rests on the calculated magnetic order, leaves out its orbital and dipolar parts, which can be as large, and isn't given as a value. It has hardly been tested at this nucleus, and may be several times off.", "The isomer shift is against a source of ¹⁸⁹Ir, from the density at the nucleus by a straight line that is fitted to the measured shifts of 5 sites. So few sites, none of them in an alloy, make the known error itself unsure, and three of them are complex ions, which we calculated in salts of our own choice. We haven't compared this nucleus's calculated couplings with measured ones.", "Spin–orbit coupling is left out, which can move the gradients at and beside U and Os. In our tests it moved some heavy elements' by next to nothing, and Bi's in Bi₂Se₃ by over half.", "The gradients are those of the magnetic state, whose order, uneven filling of the orbitals or slight distortion can give a site a gradient or an asymmetry that the structure's symmetry forbids.", "The remaining notes are on the crystal's structure and ground state.", "A partly filled 5f shell has several states in r²SCAN, and a calculation can end in one that is up to 0.1 eV per atom above the lowest, with another gap and another ranking of the magnetic orders. In our tests, r²SCAN's volumes for metals with moments on uranium ran from 4% too small to 7% too large.", "DFT can miss strong correlation in the 5f bands of uranium, so the real states at the Fermi level may be quite different.", "r²SCAN can give a metal moments that are too large, or that the real one lacks, and can choose the wrong order."], "caution": "The crystal's structure or ground state is in some doubt; see the notes after the results.", "structure": {"cell": {"a": 11.176, "b": 11.763, "c": 5.821, "beta": 119.66}, "sites": [["U", "8f", 0.233, 0.1358, 0.2383], ["Os", "4e", 0, 0.5016, 0.25], ["Os", "8f", 0.101, 0.1437, 0.6388], ["Si", "4e", 0, 0.0154, 0.25], ["Si", "4e", 0, 0.2736, 0.25], ["Si", "4e", 0, 0.7058, 0.25], ["Si", "8f", 0.1618, 0.4004, 0.1664]], "relaxed_in": "r²SCAN", "starting_structure": "a calculated one from the Materials Project"}, "values": {"sites": {"Os1": {"isomer_shift_mm_per_s": 0.25, "quadrupole_coupling_mm_per_s": -5.37, "Vzz_1e21_V_per_m2": -7.54, "asymmetry": 0.72, "Vzz_axis": "at 37° to its shortest bond (to Si)", "contact_hyperfine_field_T": null}, "Os2": {"isomer_shift_mm_per_s": -0.47, "quadrupole_coupling_mm_per_s": 6.14, "Vzz_1e21_V_per_m2": 8.62, "asymmetry": 0.59, "Vzz_axis": "at 63° to its shortest bond (to Si)", "contact_hyperfine_field_T": null}}, "mean_isomer_shift_mm_per_s": -0.23}, "ground_state": {"method": "r²SCAN", "program": "dft", "energy_above_hull_meV_per_atom": 0, "magnetic_order": "antiferromagnetic"}, "notes_on_the_results": {"notes": ["At Os1 the calculation gives a contact hyperfine field of size 0.7 T.", "At Os2 the calculation gives a contact hyperfine field of size 7.0 T.", "By Löwdin's projections in the DFT code, Os1's d orbitals hold 7.20 electrons, and dxy + dx²−y² − (dxz + dyz)/2 − dz² is −0.01, with z along the axis of Vzz; Os2's d orbitals hold 7.16 electrons, and dxy + dx²−y² − (dxz + dyz)/2 − dz² is +0.05, with z along the axis of Vzz. These counts move charge from anions to cations, so they compare only between sites with like neighbours, and to about 0.03 electron. A positive imbalance makes Vzz more positive, but uneven p orbitals, which aren't counted, often outweigh it.", "The remaining notes are on the crystal's structure and ground state.", "The ground state's moments on uranium are the spins alone, without the orbital moments that spin–orbit coupling brings. The real moments on uranium, and their order, may be quite different, and in many such metals they vanish."]}, "run_times": {"this_property": ["r²SCAN single point with electric field gradients, with its SCF unconverged (20 atoms, 576 k-points, spin-polarised): 26 min on 16 vCPUs (Intel Xeon).", "r²SCAN single point with electric field gradients, with its SCF unconverged (20 atoms, 576 k-points, spin-polarised): 12 min on 60 vCPUs (Intel Xeon).", "r²SCAN search for the lowest filling of the orbitals with electric field gradients (20 atoms, 576 k-points, spin-polarised): 39 min on 16 vCPUs (Intel Xeon).", "r²SCAN single point with electric field gradients on a coarser k-mesh as a check (20 atoms, 288 k-points, spin-polarised): 12 min on 16 vCPUs (Intel Xeon).", "r²SCAN single point (20 atoms, 288 k-points, spin-polarised): 12 min on 32 vCPUs (AMD EPYC).", "Together these used 39 vCPU-hours."]}}